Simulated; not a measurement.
{"formula": "Ba5Al5Sb", "space_group": "P-6m2", "property": "plasma frequency and Fermi velocity", "method": {"name": "r²SCAN", "program": "The DFT code and BoltzTraP2 26.3.1", "known_error": "In our tests on 28 metals, its plasma frequencies missed the measured ones by 13% in the median and were mostly too high, most of all in the magnets Fe and FeSn, at 1.7 and 2.6 times the measured."}, "notes": ["BoltzTraP2 interpolated the bands from 819 irreducible k-points. The sums over the Fermi surface are at 300 K, without spin–orbit coupling. The plasma frequency is Drude's, unscreened. All electrons are taken to have one mean free path λ, which isn't calculated. Correlations that make electrons heavier are left out."], "caution": "Some of these results are doubtful; see the notes after them.", "structure": {"cell": {"a": 6.05, "c": 11.221}, "sites": [["Ba", "1a", 0, 0, 0], ["Ba", "2h", "1/3", "2/3", 0.3234], ["Ba", "2i", "2/3", "1/3", 0.2153], ["Al", "2g", 0, 0, 0.3224], ["Al", "3k", 0.8229, 0.1771, 0.5], ["Sb", "1c", "1/3", "2/3", 0]], "relaxed_in": "r²SCAN", "starting_structure": "a calculated one, made by putting other elements into a structure from the Materials Project or the Crystallography Open Database and relaxing it with the learned potential PET-OMat"}, "values": {"plasma_frequency_eV": 0.9, "rms_fermi_velocity_1e5_m_per_s": 2.44, "resistivity_times_mean_free_path_1e-16_ohm_m2": 156, "lowest_plasma_frequency_eV": 0.81, "highest_plasma_frequency_eV": 0.94, "resistivity_times_mean_free_path_along_best_axis_1e-16_ohm_m2": 149, "resistivity_times_mean_free_path_along_worst_axis_1e-16_ohm_m2": 174}, "ground_state": {"method": "r²SCAN", "program": "dft", "energy_above_hull_meV_per_atom": 0, "magnetic_order": "none"}, "notes_on_the_results": {"notes": ["The plasma frequency is 0.94 eV in the ab plane and 0.81 along c, with a root mean square of 0.90. On their own k-mesh, these sums have 0.17 states per eV and atom at the Fermi level.", "The resistivity times λ is 149 × 10⁻¹⁶ Ω m² in the ab plane and 174 along c, with a harmonic mean of 156.", "In this method it has few carriers, whose number rests on a slight overlap of the bands, so these figures are only rough.", "The remaining notes are on the crystal's structure and ground state.", "The ground state's bands, in r²SCAN, touch or overlap only slightly, and that functional can close a real gap."]}, "run_times": {"this_property": ["r²SCAN single point with band energies (11 atoms, 196 k-points, bands at 30 k-points): 26 s on 4 vCPUs (AMD EPYC).", "r²SCAN single point with band energies, 2 runs (11 atoms, 196 k-points): 16 s (bands at 64 k-points) and 27 s (bands at 320 k-points) on 16 vCPUs (AMD EPYC).", "BoltzTraP2, band interpolation and Boltzmann transport, 5 runs (11 atoms, 5 bands): from 2 s (64 irreducible k-points) to 9 s (819 irreducible k-points) on 4 vCPUs, summing to 20 s.", "r²SCAN single point with band energies, 6 runs (11 atoms, 196 k-points): from 13 s (bands at 135 k-points) to 41 s (bands at 819 k-points) on 16 vCPUs (AMD EPYC), summing to 2.6 min.", "Together these used 56 vCPU-minutes."]}}